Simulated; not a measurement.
{"formula": "La5Mg4Sn", "space_group": "P4/mmm", "property": "electric field gradients and quadrupole couplings", "method": {"name": "r²SCAN", "program": "dft", "known_error": "In our tests on 74 crystals, none a known magnet or with a U, 83 quadrupole couplings lay typically 10% from the measured ones, but small ones can be far off, and in four salts with nearly degenerate d orbitals Fe's Mössbauer splittings were mostly 1.6 to 3 times too large."}, "notes": ["The gradients are for atoms at rest. Vzz is the tensor's principal value of largest size. A coupling is the size of eQVzz/h, for the isotope's tabulated quadrupole moment Q (Stone, IAEA, INDC(NDS)-0833, 2021). A site's number counts its element's sites in the structure's order.", "Spin–orbit coupling is left out, which can move the gradients at and beside Sn. In our tests it moved some heavy elements' by next to nothing, and Bi's in Bi₂Se₃ by over half.", "The gradients are those of the magnetic state, whose order, uneven filling of the orbitals or slight distortion can give a site a gradient or an asymmetry that the structure's symmetry forbids. Where it makes a site's atoms differ, the largest is given. An NQR line leaves out the hyperfine field of that order, which would split it."], "caution": "Some of these results are doubtful; see the notes after them.", "values": {"sites": {"La1": {"Vzz_1e21_V_per_m2": -0.42, "asymmetry": 0.0, "Vzz_axis": "along c", "isotope": "139La", "quadrupole_coupling_size_MHz": 2.1, "highest_NQR_line_MHz": 0.45}, "La2": {"Vzz_1e21_V_per_m2": 0.97, "asymmetry": 0.0, "Vzz_axis": "along c", "isotope": "139La", "quadrupole_coupling_size_MHz": 4.82, "highest_NQR_line_MHz": 1.03}, "La3": {"Vzz_1e21_V_per_m2": 0.96, "asymmetry": 0.0, "Vzz_axis": "along c (towards a neighbouring La)", "isotope": "139La", "quadrupole_coupling_size_MHz": 4.79, "highest_NQR_line_MHz": 1.03}, "Mg1": {"Vzz_1e21_V_per_m2": -0.23, "asymmetry": 0.0, "isotope": "25Mg", "quadrupole_coupling_size_MHz": 1.11, "highest_NQR_line_MHz": 0.334}, "Mg2": {"Vzz_1e21_V_per_m2": 0.68, "asymmetry": 0.0, "isotope": "25Mg", "quadrupole_coupling_size_MHz": 3.29, "highest_NQR_line_MHz": 0.986}, "Sn": {"Vzz_1e21_V_per_m2": -4.33, "asymmetry": 0.0}}}, "structure": {"cell": {"a": 4.012, "c": 19.579}, "sites": [["La", "1a", 0, 0, 0], ["La", "2g", 0, 0, 0.2034], ["La", "2g", 0, 0, 0.4042], ["Mg", "2h", 0.5, 0.5, 0.1018], ["Mg", "2h", 0.5, 0.5, 0.2998], ["Sn", "1d", 0.5, 0.5, 0.5]], "relaxed_in": "r²SCAN", "starting_structure": "a calculated one from the Alexandria database"}, "ground_state": {"method": "r²SCAN", "program": "dft", "energy_above_hull_meV_per_atom": 58, "magnetic_order": "ferrimagnetic", "kind_of_order_is_decided_in_this_method": false}, "notes_on_the_results": {"notes": ["At La1, a coarser mesh of k-points changes the gradient by 12%.", "At Mg1, Mg2 and Sn, a coarser mesh of k-points may change the gradient by up to a quarter, or by 0.04 × 10²¹ V/m² where it is small.", "The remaining notes are on the crystal's structure and ground state.", "Started from a learned potential's guess instead, DFT relaxes the crystal into another form, with space group P4/mmm and 31.53 Å³ per atom, which is 5 meV per atom lower.", "The magnetic order is undecided, since the lowest states are too close to rank with confidence. DFT often gives a metal weak moments that the real one lacks, so this one's may not be real."]}, "run_times": {"this_property": ["r²SCAN single point with electric field gradients, 2 runs (10 atoms, spin-polarised): 38 s (576 k-points) and 68 s (1,200 k-points) on 16 vCPUs (AMD EPYC)."]}}